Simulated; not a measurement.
{"formula": "CaFe5O7", "space_group": "Cmcm", "property": "band gap and magnetic moments under pressure", "method": {"name": "r²SCAN+U (U = 2.5 eV on Fe), from cells of slightly less and more volume with the shape and atoms relaxed, at 0 K", "program": "dft", "known_error": "In our tests of r²SCAN on nine mostly stiff crystals without moments, the gap's dE/d ln V was on average 1.0 eV from the measured one and its dE/dP 7 meV per GPa, though a soft crystal's error per GPa can be many times that, and those tests say nothing of a magnet's slopes."}, "notes": ["The remaining notes are on the crystal's structure and ground state.", "In our tests on oxides, the gap in r²SCAN with a U missed measured ones by 0.5 eV on average, and was about as often too wide as too narrow.", "r²SCAN+U can choose the wrong magnetic order, or give one to a crystal that really has none."], "caution": "The crystal's structure or ground state is in some doubt; see the notes after the results.", "structure": {"cell": {"a": 3.066, "b": 9.988, "c": 18.232}, "sites": [["Ca", "4c", 0, 0.2266, 0.25], ["Fe", "4a", 0, 0, 0], ["Fe", "8f", 0, 0.2677, 0.5756], ["Fe", "8f", 0, 0.4743, 0.1561], ["O", "4c", 0, 0.5584, 0.25], ["O", "8f", 0, 0.0977, 0.0983], ["O", "8f", 0, 0.1723, 0.6654], ["O", "8f", 0, 0.3519, 0.0319]], "relaxed_in": "r²SCAN+U (U = 2.5 eV on Fe)", "starting_structure": "a calculated one from the Materials Project"}, "values": {"gap_slope_with_pressure_meV_per_GPa": -18.5, "gap_slope_with_log_volume_eV": 2.89, "least_direct_gap_slope_with_log_volume_eV": 3.0, "log_moment_slope_with_log_volume": 0.1, "hydrostatic_bulk_modulus_GPa": 156}, "ground_state": {"method": "r²SCAN+U", "program": "dft", "energy_above_hull_meV_per_atom": 25, "band_gap_eV": 1.19, "magnetic_order": "antiferromagnetic"}, "notes_on_the_results": {"notes": ["With 2% less and more volume (steps of 0.02 in ln V), and the shape and atoms relaxed, in the same magnetic order, the pressure changes by +3.25 and −3.00 GPa, which is a bulk modulus of 156 GPa. Each 1% of volume changes a by 0.21%, b by 0.39% and c by 0.40%.", "The r²SCAN+U gap changes by −57 meV when squeezed and by +58 meV when stretched, so dE/d ln V is 2.89 eV and dE/dP is −18.5 meV per GPa.", "The least direct gap changes by −60 meV when squeezed and by +60 meV when stretched, so its dE/d ln V is 3.00 eV and its dE/dP is −19.2 meV per GPa.", "The integral of the spin density's size, which is 1.57 μB per atom, changes by −0.20% when squeezed and by +0.19% when stretched, so d ln m/d ln V is 0.10.", "The remaining notes are on the crystal's structure and ground state.", "Another structure of this formula, one from the Materials Project in space group P2_1/m, lies 17 meV per atom below the crystal.", "The lowest calculated mixture of competing phases rests on the fitted energy of Fe, with which that metal's compounds are usually off by 0.1 eV for each of its atoms, and seldom by over 0.3. Alloys and other metal-rich compounds of Fe are left out in r²SCAN+U, and one of them might lower the mixture.", "In its magnetic order, a distortion shifts atoms by up to 0.01 Å, which is averaged out in the structure that is given."]}, "run_times": {"this_property": ["r²SCAN+U relaxation in a fixed cell, 9 runs (52 atoms, 84 k-points, spin-polarised): from 1.8 min (2 steps) to 5.6 min (7 steps) on 16 vCPUs (AMD EPYC), summing to 31 min.", "r²SCAN+U single point with band energies, 3 runs (52 atoms, 84 k-points, bands at 56 k-points, spin-polarised): 1.9 to 2.7 min each on 16 vCPUs (AMD EPYC), summing to 6.8 min.", "Together these used 10 vCPU-hours."]}}